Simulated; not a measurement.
{"formula": "Sr2CuNpS5", "space_group": "Cmc2_1", "property": "Mössbauer parameters", "of": {"nucleus": "237Np"}, "method": {"name": "r²SCAN", "program": "dft", "known_error": "In our tests its isomer shifts missed 6 measured ones by 6 mm/s on average, of a range of 92."}, "notes": ["The parameters are for atoms at rest. They are calculated with harder PAW data than usual. Velocities are for the γ ray of 59.54 keV. The coupling is eQVzz, for the ground level's tabulated quadrupole moment Q of +3886 mb (Stone, IAEA, INDC(NDS)-0833, 2021).", "The isomer shift is against NpAl₂, from the density at the nucleus by a straight line that is fitted to the measured shifts of 6 sites. So few sites, of which only one is in a metal, make the known error itself unsure. The one of Np(VI) was missed by 16 mm/s when it was left out of the fit. We haven't compared this nucleus's calculated couplings with measured ones.", "Spin–orbit coupling is left out, which can move the gradients at and beside Np. In our tests it moved some heavy elements' by next to nothing, and Bi's in Bi₂Se₃ by over half.", "The gradients are those of the magnetic state, whose order, uneven filling of the orbitals or slight distortion can give a site a gradient or an asymmetry that the structure's symmetry forbids.", "The remaining notes are on the crystal's structure and ground state.", "A partly filled 5f shell has several states in r²SCAN, and a calculation can end in one that is up to 0.1 eV per atom above the lowest, with another gap and another ranking of the magnetic orders.", "The ground state's moments on neptunium are the spins alone, without the orbital moments that spin–orbit coupling brings. The real moments on neptunium, and their order, may be quite different, or they may vanish.", "r²SCAN puts the filled 5f levels of neptunium too high and the empty ones too low, so the real gap may be much wider than r²SCAN's.", "With spin–orbit coupling a gap in r²SCAN is usually too narrow, so it needn't be nearer the real one than the gap without.", "r²SCAN can choose the wrong magnetic order, or give one to a crystal that really has none."], "values": {"sites": {"Np": {"isomer_shift_mm_per_s": -11, "quadrupole_coupling_mm_per_s": null}}}, "structure": {"cell": {"a": 4.006, "b": 17.054, "c": 12.376}, "sites": [["Sr", "4a", 0, 0.1111, 0], ["Sr", "4a", 0, 0.1173, 0.3608], ["Cu", "4a", 0, 0.4351, 0.2643], ["Np", "4a", 0, 0.1992, 0.6702], ["S", "4a", 0, 0.0491, 0.6729], ["S", "4a", 0, 0.2968, 0.0243], ["S", "4a", 0, 0.3035, 0.318], ["S", "4a", 0, 0.3511, 0.6785], ["S", "4a", 0, 0.501, 0.4218]], "relaxed_in": "r²SCAN", "starting_structure": "a calculated one from the Alexandria database"}, "ground_state": {"method": "r²SCAN", "program": "dft", "energy_above_hull_meV_per_atom": 45, "magnetic_order": "antiferromagnetic"}, "notes_on_the_results": {"notes": ["At Np the calculation gives a quadrupole coupling eQVzz of +25.52 mm/s, from Vzz = +13.0 at 72° to its shortest bond (to S) and η = 0.35, with Vzz in 10²¹ V/m².", "No quadrupole coupling is given as a value, since the f shell may be partly filled, and this calculation can't be relied on for which of its orbitals are filled.", "No hyperfine field is given, since at Np it usually comes mostly from the 5f electrons' orbital moment, which needs spin–orbit coupling."]}, "run_times": {"this_property": ["r²SCAN single point with electric field gradients (18 atoms, 120 k-points, spin-polarised, 800 eV cutoff): 9.1 min on 16 vCPUs (Intel Xeon)."]}}